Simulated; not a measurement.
{"formula": "ZrGaSb", "space_group": "Fdd2", "property": "orbital make-up of the electronic states", "method": {"name": "r²SCAN, with Löwdin's projections of the states", "program": "our DFT code", "known_error": "In our tests on 61 crystals, our DFT code and VASP agreed within 0.05 eV on a centre and 1 point on a share nine times in ten, but another choice of orbitals often changes a share by 10 to 60% of itself, and typically moves a centre by 0.1 eV, or by 0.3 for an early metal's d and 0.7 for a metal's p."}, "notes": ["Our DFT code projects the states on free atoms' orbitals, made orthogonal by Löwdin's method, and our own script averages over energy, so counts and shares are approximate.", "A shell's centre is the mean energy of the middle 80% of its filled states, over all its element's atoms, and its marks are the means around their 10% and 90% points. Its count includes its share of the bonds, so a formally empty shell has one too.", "Energies are from the Fermi level, and states are counted down to −17 eV. A shell may have gaps between its marks, so its centre is a mean and needn't be a level. Weight in a distant band can pull a mark far out, and the centre too.", "Densities of states are of both spins, and are converged to about 5%, except beside narrow peaks and in dips. Those at the Fermi level are averaged over about 0.1 eV, so beside a steep edge they take in its tail.", "The rest of the states lies in shells that aren't named, such as most elements' outer s, or in no orbital, as between the atoms. Most metals' empty p shells aren't projected on, so their neighbours' counts and shares take in part of that weight.", "These states are calculated without spin–orbit coupling, which would split Sb 5p."], "structure": {"cell": {"a": 5.493, "b": 9.614, "c": 9.335}, "sites": [["Zr", "8a", 0, 0, 0], ["Ga", "8a", 0, 0, 0.3269], ["Sb", "8a", 0, 0, 0.6613]], "relaxed_in": "r²SCAN", "starting_structure": "a calculated one from the Alexandria database"}, "values": {"filled_shells": {"Zr 4d": {"electrons_per_atom": 3.3, "centre_eV": -1.95, "lower_mark_eV": -6.3, "upper_mark_eV": -0.4}, "Ga 4s": {"electrons_per_atom": 1.3, "centre_eV": -5.86, "lower_mark_eV": -9.3, "upper_mark_eV": -2.1}, "Ga 4p": {"electrons_per_atom": 2.1, "centre_eV": -3.19, "lower_mark_eV": null, "upper_mark_eV": -0.7}, "Sb 5s": {"electrons_per_atom": 1.5, "centre_eV": -9.56, "lower_mark_eV": -11.4, "upper_mark_eV": -4.5}, "Sb 5p": {"electrons_per_atom": 3.2, "centre_eV": -3.42, "lower_mark_eV": -6.9, "upper_mark_eV": -1.1}}, "states_at_the_fermi_level_per_eV_per_atom": 0.31, "mean_states_per_eV_per_atom_in_ranges_from_the_fermi_level": {"−1.5 to 0 eV": 0.68, "−0.3 to 0 eV": 0.38, "0 to 0.3 eV": 0.26, "0 to 1.5 eV": 0.37}, "shares_at_the_fermi_level_percent": {"Zr 4d": 62, "Sb 5p": 17, "Ga 4p": 14, "Ga 4s": 3, "Sb 5s": 1, "the rest": 3}, "states_at_the_fermi_level_per_eV_per_atom_of_its_element": {"Zr 4d": 0.57, "Ga 4s": 0.027, "Ga 4p": 0.13, "Sb 5s": 0.011, "Sb 5p": 0.15}}, "ground_state": {"method": "r²SCAN", "program": "our DFT code", "energy_above_hull_meV_per_atom": 90, "magnetic_order": "none"}, "notes_on_the_results": {"notes": ["Part of Ga 4p lies far down, among the s bands, which pull its lower mark down to −9.7 eV, so that isn't given as a value.", "Within 1.5 eV of the Fermi level the density of states, per eV and atom and averaged over about 0.1 eV, is highest (1.02) at −1.05 eV. It stays above half of that from −2.03 to −0.43 eV, which reaches beyond those 1.5 eV. Within 1.5 eV of the Fermi level it is lowest (0.23) at +0.35 eV."]}, "run_times": {"this_property": ["Our DFT code, r²SCAN single point with density of states (6 atoms, 9×9×9 k-mesh, 16×16×16 k-mesh for the density of states): 41 s on 16 vCPUs (AMD EPYC)."]}}